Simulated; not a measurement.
{"formula": "C6H12Cl2GeSe2", "space_group": "Cmc2_1", "property": "electronic permittivity and Born charges", "method": {"name": "HSE06 perturbation theory, with the ions held, on the structure from r²SCAN+rVV10", "program": "dft", "known_error": "In our tests of HSE06 on 19 crystals without moments, the electronic permittivity was typically 2% from the measured one, and at worst 35% too low."}, "notes": ["The indices and the reflectance, at normal incidence, hold well below the gap and above the vibrations, and the polarisability is by Clausius and Mossotti's relation. A single permittivity is a mean over directions, and the single index and the reflectance follow from the mean electronic permittivity. The principal indices are listed lowest first, and the birefringence is their spread.", "Tensors have x along a and y in the plane of a and b, and a Born tensor is that of the atom at its site's listed position, with a row for each direction of the field. An element's sites are numbered in the structure's order.", "The structure's stability wasn't tested in HSE06.", "The remaining notes are on the crystal's structure and ground state.", "The gap in r²SCAN+rVV10 is typically 20 to 30% too narrow, by our tests."], "caution": "Some of these results are doubtful; see the notes after them.", "values": {"electronic_permittivity": 3.55, "refractive_index": 1.88, "principal_refractive_indices": [1.716, 1.778, 2.133], "birefringence": 0.417, "reflectance_below_the_gap": 0.094, "electronic_polarisability_Å3_per_formula_unit": 29.8, "electronic_permittivity_tensor": [[4.55, 0, 0], [0, 2.94, 0], [0, 0, 3.16]], "born_charges_e": [{"site": "Ge", "mean": 2.78, "tensor": [[4.57, 0, 0], [0, 1.76, -0.4], [0, -0.09, 2.01]]}, {"site": "C1", "mean": 0.03, "tensor": [[0.42, 0, 0], [0, -0.31, 0.24], [0, 0.21, -0.03]]}, {"site": "C2", "mean": 0.01, "tensor": [[0.29, 0, 0], [0, 0.15, 0.01], [0, -0.24, -0.42]]}, {"site": "C3", "mean": 0.15, "tensor": [[0.07, -0.05, 0.43], [-0.05, -0.11, 0.04], [0.16, 0.05, 0.49]]}, {"site": "C4", "mean": 0.02, "tensor": [[-0.24, 0.28, -0.28], [0.23, 0.25, -0.31], [0.02, -0.23, 0.06]]}, {"site": "H1", "mean": -0.05, "tensor": [[-0.24, 0, 0], [0, -0.03, 0.11], [0, 0.11, 0.11]]}, {"site": "H2", "mean": 0.04, "tensor": [[-0.03, 0, 0], [0, 0.18, -0.16], [0, -0.04, -0.05]]}, {"site": "H3", "mean": 0.0, "tensor": [[-0.15, 0, 0], [0, 0.19, 0], [0, 0, -0.04]]}, {"site": "H4", "mean": 0.02, "tensor": [[-0.01, 0, 0], [0, -0.11, 0.02], [0, -0.09, 0.2]]}, {"site": "H5", "mean": 0.01, "tensor": [[0.08, 0.06, -0.11], [0.04, -0.03, 0.03], [-0.05, 0.03, -0.02]]}, {"site": "H6", "mean": 0.05, "tensor": [[0.1, -0.06, -0.05], [-0.04, 0.02, -0.06], [-0.03, 0.02, 0.01]]}, {"site": "H7", "mean": 0.01, "tensor": [[0.01, -0.01, 0.03], [0.03, -0.07, 0.06], [-0.01, 0.06, 0.08]]}, {"site": "H8", "mean": 0.03, "tensor": [[0.02, -0.04, 0], [-0.02, 0.12, 0.01], [0.06, -0.02, -0.04]]}, {"site": "Se", "mean": -0.5, "tensor": [[-1.68, -0.22, 0.39], [-0.17, 0.19, 0.13], [0, 0.03, 0]]}, {"site": "Cl1", "mean": -1.26, "tensor": [[-0.88, 0, 0], [0, -0.65, 0.14], [0, -0.2, -2.24]]}, {"site": "Cl2", "mean": -1.1, "tensor": [[-0.71, 0, 0], [0, -1.89, 0.34], [0, 0.42, -0.7]]}]}, "structure": {"cell": {"a": 8.985, "b": 11.466, "c": 10.561}, "sites": [["Ge", "4a", 0, 0.0764, -0.003], ["C", "4a", 0, 0.2236, 0.5844], ["C", "4a", 0, 0.4255, 0.2939], ["C", "8b", 0.1446, 0.3796, 0.3491], ["C", "8b", 0.1447, 0.2846, 0.6169], ["H", "4a", 0, 0.1423, 0.6398], ["H", "4a", 0, 0.1959, 0.4852], ["H", "4a", 0, 0.4017, 0.1932], ["H", "4a", 0, 0.4791, 0.7974], ["H", "8b", 0.1504, 0.2845, 0.3481], ["H", "8b", 0.1475, 0.3112, 0.716], ["H", "8b", 0.2394, 0.2274, 0.5983], ["H", "8b", 0.2389, 0.413, 0.2948], ["Se", "8b", 0.1866, 0.4297, 0.5239], ["Cl", "4a", 0, 0.0931, 0.2169], ["Cl", "4a", 0, 0.2727, 0.9522]], "relaxed_in": "r²SCAN+rVV10", "starting_structure": "a measured one from the Crystallography Open Database"}, "ground_state": {"method": "r²SCAN+rVV10", "program": "dft", "energy_above_hull_meV_per_atom": 98, "magnetic_order": "none"}, "notes_on_the_results": {"notes": ["Those differ slightly, which adds to the error of any difference between the runs, and can by itself fail a check.", "The field's first k-mesh was too coarse, so HSE06's response is from a finer one."]}, "run_times": {"this_property": ["HSE06 single point (46 atoms, 8 k-points): 61 s on 16 vCPUs (Intel Xeon).", "HSE06 DFPT permittivity and Born charges with their ground state (46 atoms, 8 k-points): 9.8 min on 32 vCPUs (Intel Xeon).", "r²SCAN DFPT permittivity and Born charges with their ground state (46 atoms, 8 k-points): 50 s on 16 vCPUs (AMD EPYC).", "r²SCAN DFPT permittivity and Born charges with their ground state (46 atoms, 32 k-points, further k-points of its own for the field's response): 7 s on one H100 GPU.", "HSE06 DFPT permittivity and Born charges with their ground state (46 atoms, 32 k-points, further k-points of its own for the field's response): 12 min on 32 vCPUs (Intel Xeon).", "Together these used 12 vCPU-hours and 7 s of an H100."]}}